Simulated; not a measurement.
{"formula": "Ca2(Se2O5)(SeO3)", "space_group": "P-1", "property": "elastic stiffness", "method": {"name": "r²SCAN, from the stresses under strains of about 1% with the atoms relaxed, at 0 K", "program": "dft", "known_error": "In our tests of r²SCAN on semiconductors and insulators without moments, the bulk modulus was typically 6% from the measured one (167 crystals), and the shear modulus 4%, mostly too high (57)."}, "notes": ["The constants are the independent ones, in Voigt's notation, with x along a and y in the plane of a and b.", "The first three moduli are a polycrystal's, as Hill's means of Reuss's and Voigt's bounds, and they give the sound speeds and the Debye temperature. The hydrostatic bulk modulus is a single crystal's, in the limit of zero pressure. The minimum conductivity is Cahill's estimate of what vibrations alone would carry in the same solid fully disordered, at high temperature, and isn't the crystal's.", "An elastically stable crystal can still have unstable vibrations.", "The remaining notes are on the crystal's structure and ground state.", "The gap in r²SCAN is typically 20 to 30% too narrow, by our tests."], "structure": {"cell": {"a": 5.521, "b": 8.255, "c": 8.725, "alpha": 92.8, "beta": 95.91, "gamma": 97.33}, "sites": [["Ca", "2i", 0.2079, 0.3392, 0.0381], ["Ca", "2i", 0.258, 0.5442, 0.6525], ["Se", "2i", 0.225, 0.1774, 0.4207], ["Se", "2i", 0.2734, 0.9435, 0.8177], ["Se", "2i", 0.3242, 0.6899, 0.2396], ["O", "2i", 0.0054, 0.0222, 0.3112], ["O", "2i", 0.0484, 0.3147, 0.4782], ["O", "2i", 0.0484, 0.5733, 0.1788], ["O", "2i", 0.1819, 0.7547, 0.8702], ["O", "2i", 0.2486, 0.0731, 0.9628], ["O", "2i", 0.3674, 0.2668, 0.2798], ["O", "2i", 0.4114, 0.6267, 0.4159], ["O", "2i", 0.4903, 0.4178, 0.86]], "relaxed_in": "r²SCAN", "starting_structure": "a calculated one from the Materials Project"}, "values": {"bulk_modulus_GPa": 39.8, "shear_modulus_GPa": 23.4, "young_modulus_GPa": 58.6, "poisson_ratio": 0.25, "elastically_stable": true, "elastic_constants_GPa": {"C11": 90.3, "C12": 22.4, "C13": 34.6, "C22": 52.4, "C23": 21.3, "C33": 90.7, "C44": 20.8, "C55": 33.7, "C66": 20.4, "C14": 0.5, "C15": -8.3, "C16": -0.2, "C24": 5.7, "C25": -3.5, "C26": 5.8, "C34": 4.7, "C35": 1.2, "C36": 3.0, "C45": 3.2, "C46": -6.2, "C56": -1.7}, "density_g_per_cm3": 3.78, "hydrostatic_bulk_modulus_GPa": 36.3, "bulk_modulus_bounds_GPa": [36.3, 43.3], "shear_modulus_bounds_GPa": [21.4, 25.3], "universal_anisotropy_index": 1.1, "bulk_over_shear_modulus": 1.7, "young_moduli_along_x_y_z_GPa": [70.0, 40.9, 72.6], "linear_compressibilities_along_x_y_z_per_TPa": [5.02, 16.6, 5.89], "longitudinal_sound_speed_km_per_s": 4.34, "transverse_sound_speed_km_per_s": 2.49, "mean_sound_speed_km_per_s": 2.76, "debye_temperature_K": 333, "minimum_lattice_thermal_conductivity_W_per_m_K": 0.85}, "ground_state": {"method": "r²SCAN", "program": "dft", "energy_above_hull_meV_per_atom": 0, "magnetic_order": "none"}, "run_times": {"this_property": ["r²SCAN relaxation in a fixed cell for the elastic constants, 13 runs (26 atoms, 60 k-points): from 27 s (2 steps) to 49 s (6 steps) on 16 vCPUs (AMD EPYC), summing to 8.0 min."]}}